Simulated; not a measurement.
{"series": "RuCl* → Ru* + Cl* on Ru(0001)", "what_changes": "the layer that covers the face", "about": "These values are gathered from the members' own records, and the series may have further members that aren't given here. A pair of members is compared in the methods that have both. The methods disagree on it if two put it in opposite orders, each by more than any stated margin, and it's otherwise too close to tell if one is within that margin. Signs are counted likewise. A percentage is null where the mean size is within the margin. Agreement between methods doesn't show that they're right.", "quantities": [{"quantity": "the top above the reactants, in eV", "methods_and_checks": ["Plane-wave PAW DFT. rev-vdW-DF2 made the structures and vibrations, from starts that learned potentials proposed, and r²SCAN+rVV10, optB88-vdW and RPBE are single points on those structures. optB88-vdW is close kin to rev-vdW-DF2, so their agreement shows little. RPBE has no dispersion, so it binds large fragments too weakly, to the slab and to each other. A star marks what is adsorbed. Energies are electronic, with no zero-point energy unless they say so. PET-MAD ran with D3 dispersion. A covered cell keeps its whole layer, and no barrier to getting through that is counted. Against 15 barriers of small molecules on Ru, Rh, Ir and NiAl, derived from measurements (three are those of functionals that match molecular beams, one of them RPBE), the mean absolute error was 0.41 eV (46% of the mean size) in rev-vdW-DF2, 0.50 (55%) in r²SCAN+rVV10, 0.35 (39%) in optB88-vdW and 0.16 (18%) in RPBE. On average rev-vdW-DF2 put the 7 from the gas 0.56 eV (77%) too low, the 5 splittings on the surface 0.29 eV (31%) too low and the 3 recombinations 0.28 eV (22%) too high. In rev-vdW-DF2, 29 differences between them of over 0.2 eV (0.87 on average) were 58% off, and 86% had the right sign. So rev-vdW-DF2 missed our pass mark (0.2 eV and 25%, with differences under 50% off and 85% right in sign). RPBE met it. Trends between faces are barely tested. No measured case had a halogen, a precursor or a large ligand, or was on Mo or a silicide. That check is of clean faces. Among spectators only two values were checked, water's binding among O on Ru and CO's barrier to burning among O on Rh (with 0.44 of a layer, against the measured 0.5), and the mean absolute error was 0.18 eV (20% of the mean size) in rev-vdW-DF2, 0.33 (37%) in r²SCAN+rVV10, 0.18 (21%) in optB88-vdW and 0.27 (30%) in RPBE. These are too few for a pass."], "members": [{"member": "none", "rev-vdW-DF2": 0.43, "r²SCAN+rVV10": 0.39, "optB88-vdW": 0.47, "RPBE": 0.77}, {"member": "O*, 12 in the cell, or 11.8 a nm²", "note": "On the lowest proposed path DFT found no saddle, and its products relaxed straight back to the reactants. The path may rise further, so the barrier is a lower bound for it. Its own record lists doubts. ", "r²SCAN+rVV10": 0.36, "optB88-vdW": 0.57, "RPBE": 1.01}]}]}